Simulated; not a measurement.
{"formula": "SrCaSn2O6", "space_group": "Pmn2_1", "property": "Seebeck coefficient against doping and temperature", "of": {"carriers": "electrons"}, "method": {"name": "Boltzmann equation at a constant relaxation time, on r²SCAN's bands with spin–orbit coupling", "program": "The DFT code and BoltzTraP2 26.3.1", "known_error": "In our only tests with gaps over 1 eV in r²SCAN, on three oxides and TiCoSb, whose gaps reach 2.2 eV, it fell short of all 14 measured coefficients, typically by a third."}, "notes": ["BoltzTraP2 interpolated the bands from 115 k-points that symmetry leaves distinct, and misses further points near the edges by about 2 meV.", "Each mass is that of one parabolic band with as many electrons and the same conductivity or Seebeck coefficient.", "The values without an axis are for grains of all orientations side by side.", "While one sign of carrier conducts, the coefficient depends on how the relaxation time changes with energy, and not on its length. The second set of values has scattering in proportion to the density of states, which in doped crystals missed measurements by more, nearly always falling short, and sometimes had the wrong sign.", "The highest power factor is sought among the dopings of 10¹⁷ to 10²¹ per cm³ that give the coefficient the carriers' own sign, and leave the Fermi level within 0.5 eV of the gap.", "Doping only moves the Fermi level in the static crystal's bands, which is crude at 10²¹ per cm³. Phonon drag and polarons are left out, and whether the crystal can be so doped or so heated isn't calculated.", "The remaining notes are on the crystal's structure and ground state.", "The gap in r²SCAN is typically 20 to 30% too narrow, by our tests."], "caution": "Some of these results are doubtful; see the notes after them.", "values": {"net_doping_per_cm3": [1e+18, 1e+19, 1e+20, 1e+21], "seebeck_coefficient_microvolt_per_K": {"300 K": [-374, -186, -55, null], "600 K": [-464, -269, -104, null], "900 K": [-517, -321, -142, null]}, "seebeck_coefficient_with_scattering_by_density_of_states_microvolt_per_K": {"300 K": [-325, -145, -35, null], "600 K": [-415, -223, -70, null], "900 K": [-468, -272, -102, null]}, "seebeck_coefficient_by_axis_microvolt_per_K": {"a": {"300 K": [-373, -186, -56, null], "600 K": [-463, -269, -103, null], "900 K": [-517, -320, -142, null]}, "b": {"300 K": [-374, -186, -55, null], "600 K": [-464, -269, -104, null], "900 K": [-517, -321, -142, null]}, "c": {"300 K": [-374, -186, -56, null], "600 K": [-464, -270, -104, null], "900 K": [-518, -322, -143, null]}}, "conductivity_over_relaxation_time_1e18_per_ohm_m_s": {"300 K": [0.071, 0.7, 6.7, null], "600 K": [0.069, 0.69, 6.6, null], "900 K": [0.067, 0.67, 6.5, null]}, "conductivity_over_relaxation_time_by_axis_1e18_per_ohm_m_s": {"a": {"300 K": [0.069, 0.69, 6.5, null], "600 K": [0.067, 0.67, 6.4, null], "900 K": [0.065, 0.65, 6.3, null]}, "b": {"300 K": [0.078, 0.77, 7.3, null], "600 K": [0.076, 0.76, 7.3, null], "900 K": [0.074, 0.74, 7.1, null]}, "c": {"300 K": [0.065, 0.65, 6.2, null], "600 K": [0.063, 0.63, 6.1, null], "900 K": [0.062, 0.62, 6.0, null]}}, "fermi_level_above_the_conduction_band_bottom_eV": {"300 K": [-0.04, 0.03, 0.19, null], "600 K": [-0.15, -0.02, 0.18, null], "900 K": [-0.27, -0.09, 0.16, null]}, "conductivity_mass_in_electron_masses": {"300 K": [0.4, 0.4, 0.42, null], "600 K": [0.41, 0.41, 0.43, null], "900 K": [0.42, 0.42, 0.43, null]}, "seebeck_mass_in_electron_masses": {"300 K": [0.39, 0.39, 0.4, null], "600 K": [0.4, 0.4, 0.4, null], "900 K": [0.4, 0.4, 0.41, null]}, "highest_power_factor_over_relaxation_time_1e10_W_per_m_K2_s": {"300 K": 2.6, "600 K": 7.3, "900 K": 13}, "doping_at_that_power_factor_per_cm3": {"300 K": 2e+19, "600 K": 6e+19, "900 K": 1e+20}, "seebeck_coefficient_at_that_power_factor_microvolt_per_K": {"300 K": -132, "600 K": -131, "900 K": -135}, "gap_of_these_bands_eV": 2.91}, "structure": {"cell": {"a": 7.989, "b": 5.718, "c": 5.622}, "sites": [["Sr", "2a", 0, 0.218, 0], ["Ca", "2a", 0, 0.698, 0.4785], ["Sn", "4b", 0.2493, 0.7526, 0.9925], ["O", "2a", 0, 0.2821, 0.5675], ["O", "2a", 0, 0.7719, 0.8938], ["O", "4b", 0.2009, 0.9524, 0.2926], ["O", "4b", 0.2068, 0.4676, 0.2087]], "relaxed_in": "r²SCAN", "starting_structure": "a calculated one from the Open Quantum Materials Database"}, "ground_state": {"method": "r²SCAN", "program": "dft", "energy_above_hull_meV_per_atom": 10, "magnetic_order": "none"}, "notes_on_the_results": {"notes": ["The bands have a gap of 2.91 eV, against a gap of 2.91 eV without spin–orbit coupling.", "Within 0.3 eV of their bottom, the conduction bands have minima at Γ (one valley).", "A null Seebeck coefficient at one doping is where the Fermi level would lie over 0.5 eV beyond the gap, which wasn't calculated."]}, "run_times": {"this_property": ["r²SCAN+SOC single point with band energies, 3 runs (20 atoms, 36 k-points): from 32 s (bands at 36 k-points) to 60 s (bands at 86 k-points) on 16 vCPUs (AMD EPYC), summing to 2.1 min.", "BoltzTraP2, band interpolation and Boltzmann transport (20 atoms, 40 bands, 115 irreducible k-points): 11 s on 4 vCPUs (Intel Xeon).", "BoltzTraP2, band interpolation and search for valleys (20 atoms, 40 bands, 115 irreducible k-points): 3 s on 4 vCPUs (Intel Xeon).", "Together these used 34 vCPU-minutes."]}}